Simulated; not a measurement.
{"formula": "V4Si2CN", "space_group": "P-3m1", "property": "orbital make-up of the electronic states", "method": {"name": "r²SCAN, with Löwdin's projections of the states", "program": "our DFT code", "known_error": "In our tests on 61 crystals, our DFT code and VASP agreed within 0.05 eV on a centre and 1 point on a share nine times in ten, but another choice of orbitals often changes a share by 10 to 60% of itself, and typically moves a centre by 0.1 eV, or by 0.3 for an early metal's d and 0.7 for a metal's p."}, "notes": ["Our DFT code projects the states on free atoms' orbitals, made orthogonal by Löwdin's method, and our own script averages over energy, so counts and shares are approximate.", "A shell's centre is the mean energy of the middle 80% of its filled states, over all its element's atoms, and its marks are the means around their 10% and 90% points. Its count includes its share of the bonds, so a formally empty shell has one too.", "What a shell has below the lowest energy that is counted, as in the 2s bands of N, O and F, is left out, so its count can be short.", "Energies are from the Fermi level, and states are counted down to −12 eV. A shell may have gaps between its marks, so its centre is a mean and needn't be a level. Weight in a distant band can pull a mark far out, and the centre too.", "Densities of states are of both spins, and are converged to about 5%, except beside narrow peaks and in dips. Those at the Fermi level are averaged over about 0.1 eV, so beside a steep edge they take in its tail.", "The rest of the states lies in shells that aren't named, such as most elements' outer s, or in no orbital, as between the atoms. Most metals' empty p shells aren't projected on, so their neighbours' counts and shares take in part of that weight."], "structure": {"cell": {"a": 2.933, "c": 11.931}, "sites": [["V", "2d", "1/3", "2/3", 0.0934], ["V", "2d", "1/3", "2/3", 0.4097], ["Si", "2d", "1/3", "2/3", 0.7487], ["C", "1a", 0, 0, 0], ["N", "1b", 0, 0, 0.5]], "relaxed_in": "r²SCAN", "starting_structure": "a calculated one from the Open Quantum Materials Database"}, "values": {"filled_shells": {"V 3d": {"electrons_per_atom": 3.9, "centre_eV": -2.91, "lower_mark_eV": -6.7, "upper_mark_eV": -0.4}, "Si 3p": {"electrons_per_atom": 2.8, "centre_eV": -4.2, "lower_mark_eV": -8.6, "upper_mark_eV": -1.8}, "C 2p": {"electrons_per_atom": 3.2, "centre_eV": -4.75, "lower_mark_eV": -6.3, "upper_mark_eV": -3.4}, "N 2p": {"electrons_per_atom": 4.1, "centre_eV": -6.6, "lower_mark_eV": -7.8, "upper_mark_eV": -5.2}}, "states_at_the_fermi_level_per_eV_per_atom": 0.66, "mean_states_per_eV_per_atom_in_ranges_from_the_fermi_level": {"−1.5 to 0 eV": 0.47, "−0.3 to 0 eV": 0.62, "0 to 0.3 eV": 0.74, "0 to 1.5 eV": 0.95}, "shares_at_the_fermi_level_percent": {"V 3d": 87, "Si 3p": 7, "N 2p": 2, "C 2p": 1, "the rest": 3}, "states_at_the_fermi_level_per_eV_per_atom_of_its_element": {"V 3d": 1.14, "Si 3p": 0.19, "C 2p": 0.047, "N 2p": 0.097}}, "ground_state": {"method": "r²SCAN", "program": "our DFT code", "energy_above_hull_meV_per_atom": 121, "magnetic_order": "none"}, "notes_on_the_results": {"notes": ["Within 1.5 eV of the Fermi level the density of states, per eV and atom and averaged over about 0.1 eV, is highest (1.23) at +1.00 eV. Within 1.5 eV of the Fermi level it is lowest (0.35) at the lower end of that range."]}, "run_times": {"this_property": ["Our DFT code, r²SCAN single point with density of states (8 atoms, 588 k-points, 4,056-point k-mesh for the density of states): 15 s on 16 vCPUs (Intel Xeon)."]}}